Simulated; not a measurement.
{"formula": "ScMn3B2", "space_group": "P6/mmm", "property": "magnetocrystalline anisotropy and orbital moments", "method": {"name": "r²SCAN with spin–orbit coupling, in the projected form, by second variation, summed by tetrahedra, without the spins' canting", "program": "dft", "known_error": "On 20 ferromagnetic metals in our tests, given their measured structures and orders, it had the measured easy direction for 16 and the anisotropy constant within a factor of two for 10, but another order can reverse its sign. r²SCAN has no unique form for spins that can tilt. On 60 random magnets with small cells, in the DFT code but with smearing, older PAW data and coarser k-meshes, the spin–orbit part in its multicollinear form, which we trust less, differed from the projected form's by a median of 21%, and had the other sign for 6."}, "notes": ["The anisotropy is for 0 K, and includes the dipolar energy. We haven't tested the orbital moments against measurements.", "The remaining notes are on the crystal's structure and ground state.", "r²SCAN can give a metal moments that are too large, or that the real one lacks, and can choose the wrong order."], "values": {"anisotropy_constant_MJ_per_m3": -0.96, "anisotropy_energy_meV_per_magnetic_atom": -0.14, "easy_plane_at_right_angles_to": "c", "direction_is_clear_of_the_k_point_error": true, "field_that_turns_it_out_of_the_plane_T": 2.3, "spin_magnetisation_T": 1.05, "orbital_moments_μB": {"spins along c": {"Sc": 0.003, "Mn": 0.013}, "spins along a": {"Sc": 0.0, "Mn": 0.01}}}, "structure": {"cell": {"a": 5.129, "c": 3.004}, "sites": [["Sc", "1a", 0, 0, 0], ["Mn", "3g", 0.5, 0, 0.5], ["B", "2c", "1/3", "2/3", 0]], "relaxed_in": "r²SCAN", "starting_structure": "a calculated one from the Alexandria database"}, "ground_state": {"method": "r²SCAN", "program": "dft", "energy_above_hull_meV_per_atom": 92, "magnetic_order": "ferromagnetic"}, "notes_on_the_results": {"notes": ["Spin–orbit coupling is added to the collinear state by second variation. In r²SCAN the spin moments within atomic spheres are Sc −0.28, Mn 2.17, B −0.20 μB.", "The spins lie in the plane at right angles to c. Along c they cost 0.136 meV per magnetic atom more, so K = −0.96 MJ/m³, to within about 0.03 from the k-points and how they are summed.", "In meV per magnetic atom, the energy along a less that along c is made of −0.131 from spin–orbit coupling in second variation with smearing, +0.008 from removing the smearing and −0.014 from the dipolar fields between the atoms (without a sample's shape). Half the change in each element's spin–orbit energy is Sc +0.003, Mn −0.133, B +0.000. That splits what two elements cause together equally between them, and would add up to the first part if second order were exact.", "Orbital moments are means over a site's atoms, projected on orthogonalised (Löwdin) atomic orbitals, in second variation, and positive where parallel to the atom's spin.", "As a magnet it has no easy axis, and so no magnetic hardness.", "The dipolar part is summed over the spin density of the run without spin–orbit coupling. It leaves out each atom's field on itself, taking an atom to be all the points that lie nearest to it. With touching spheres as the atoms, it would be −0.013 meV per magnetic atom, in place of −0.014.", "In its projected form, r²SCAN sees the spin density only along the direction that is being tested, so a tilt of the spins away from that direction has no exchange field. Symmetry lets the spins cant when they lie along some of these directions. The projected form leaves out the energy of that canting, which can exceed the whole anisotropy, and reverse its sign.", "The finest k-mesh has 6,144 points. The directions' energies are summed on it by tetrahedra, which have no smearing but converge more slowly with the k-mesh. The density, the spin and orbital moments and the elements' shares have a Gaussian smearing of 0.1 eV. The PAW data and the cutoff, of 528 eV, are the defaults of the DFT code."]}, "run_times": {"this_property": ["r²SCAN single point (6 atoms, 768 k-points, spin-polarised): 12 s on 4 vCPUs (Intel Xeon).", "NumPy and SciPy, dipolar sum over the spin density: 3 s on 4 vCPUs (Intel Xeon).", "r²SCAN single point with force-theorem magnetic anisotropy, continued from the converged state (6 atoms, 768 k-points, 6,144-point k-mesh for the non-self-consistent bands, spin-polarised): 90 s on 4 vCPUs (Intel Xeon).", "Together these used 7.0 vCPU-minutes."]}}